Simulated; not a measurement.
{"material": "amorphous Ta₅₃Ti₄₇ oxide", "family": "amorphous high-κ oxides", "design": {"base": "Ta", "second": "Ti", "second_percent": 47, "third": null, "third_percent": 0, "fourth": null, "fourth_percent": 0, "nitrogen": 0}, "nominal_atomic_percent": {"O": 69.37, "Ta": 16.23, "Ti": 14.4}, "method": "One cell of this glass, which learned potentials quenched from the melt and DFT then relaxed. One cell's values scatter about the glass's. Springs kept the hot anions from pairing. So fast a quench leaves more disorder than a real glass has, and the composition may really crystallise or unmix. VASP then calculated the cells in r²SCAN+rVV10 at one k-point, without spin. A cell counts as relaxed if no force is over 0.15 eV/Å. A learned potential proposes how the ions follow a strain or a field, and directions in which it slides are pinned. That can leave one cell's modulus a fifth too high. The moduli are Voigt's averages, an upper bound. Neighbours are counted within 1.32 times the cation's usual distance to its three nearest anions, and their means are over the cations. The mean bond length averages each kind of bond's median. The formation energy is from the elements' crystals and molecules, whose runs had their own cutoff and k-meshes, with no correction. The electrons' responses are plain r²SCAN's. The spectrum is of independent electrons on a finer mesh, with the empty bands raised by HSE06's shift. Tauc's line is fitted where α is 30,000 to 200,000 per cm, and no gap is given where it ends well below the cells' lowest transitions. The index is at 633 nm, from ε∞ in a finite field, with that spectrum's dispersion.", "check_against_measurements": {"summary": "Against measurements on dense films and bulk glasses of oxides and oxynitrides, this method's mean error, and its root-mean-square error in a change, were: density 1% low and 5% (45 cases); Young's modulus 18% low and 21% (29 cases); index 1% high and 3% (34 cases); dielectric constant κ 3% low and 37% (76 cases); Tauc gap 13% low and 23% (31 cases, and 1 with no value). Over amorphous materials of all sorts, they were 1% high and 2% for 50 bond lengths, and 1% high and 13% for 53 coordination numbers. No formation energy or thermal conductivity was compared.", "properties": {"density": {"bar": "met", "least_change_taken_as_resolved": "12%"}, "Young's modulus": {"bar": "missed, with an error in a change of 21% (23% among films), against a bar of 11% and 64% for predicting no change", "least_change_taken_as_resolved": "26%"}, "refractive index": {"bar": "missed, with an error in a change of 4.1% among films, against a bar of 3.5% and 19% for predicting no change", "least_change_taken_as_resolved": "7%"}, "dielectric constant κ": {"bar": "missed, with an error in a change of 37% (45% among films), against a bar of 15% and 90% for predicting no change", "least_change_taken_as_resolved": "57%"}, "Tauc gap": {"bar": "missed, with an error in a change of 23%, against a bar of 9% and 39% for predicting no change", "least_change_taken_as_resolved": "26%"}, "mean bond length": {"bar": "missed, with an error in a change of 2.7% among films, against a bar of 2% and 22% for predicting no change", "least_change_taken_as_resolved": "4%"}, "mean coordination number": {"bar": "missed, with an error in a change of 13% (15% among films), against a bar of 10% and 69% for predicting no change", "least_change_taken_as_resolved": "17%"}}}, "atoms_in_the_cell": {"O": 70, "Ta": 16, "Ti": 15}, "density_g_per_cm3": 6.041, "youngs_modulus_gpa": 89.259, "mean_coordination": 5.645, "mean_bond_length_angstrom": 1.946, "formation_energy_ev_per_atom": -3.128, "static_dielectric_constant": 24.444, "refractive_index": 2.223, "tauc_gap_ev": 4.158, "bulk_modulus_gpa": 85.052, "shear_modulus_gpa": 33.68, "electronic_dielectric_constant": 4.698, "hse06_gap_between_levels_at_gamma_ev": 4.097, "failures": [], "structure_from_the_learned_potential": {"cubic_cell_side_angstrom": 10.936, "positions_angstrom": {"O": [[9.363, 6.98, 1.892], [3.261, 0.097, 4.491], [6.094, 9.758, 3.572], [4.218, 2.941, 9.672], [10.799, 4.645, 9.695], [3.782, 5.011, 1.644], [2.407, 1.117, 9.283], [10.563, 0.648, 1.153], [10.847, 6.001, 6.892], [3.862, 7.734, 8.251], [5.36, 0.733, 10.865], [8.457, 0.301, 4.233], [8.788, 2.167, 6.142], [8.408, 5.018, 5.307], [7.98, 1.368, 1.542], [8.631, 8.892, 5.854], [1.621, 7.05, 1.522], [1.62, 4.129, 5.84], [5.976, 1.862, 8.482], [4.955, 5.334, 7.097], [7.63, 6.86, 7.427], [9.027, 3.218, 0.352], [2.079, 1.132, 6.471], [1.858, 9.383, 10.624], [8.615, 6.111, 10.43], [1.548, 4.633, 3.046], [4.24, 0.347, 7.462], [7.013, 4.536, 9.047], [8.666, 4.449, 2.808], [1.431, 9.899, 7.933], [3.992, 3.082, 6.941], [1.219, 7.28, 9.162], [5.78, 1.069, 5.437], [1.219, 9.21, 2.275], [3.173, 9.187, 6.045], [7.338, 8.584, 9.628], [1.626, 7.145, 3.922], [5.279, 1.313, 2.65], [7.91, 10.911, 10.427], [2.859, 10.794, 1.764], [10.739, 0.096, 6.409], [10.27, 6.582, 4.217], [0.339, 2.665, 7.817], [3.788, 5.402, 4.425], [6.159, 6.723, 1.071], [4.605, 5.373, 9.612], [7.303, 8.956, 1.247], [7.346, 2.588, 3.663], [10.576, 2.95, 4.205], [9.219, 4.464, 7.864], [10.595, 0.285, 9.522], [10.07, 8.624, 10.839], [0.467, 8.763, 5.682], [9.768, 8.679, 8.248], [6.292, 3.866, 0.916], [1.727, 1.859, 2.702], [6.754, 3.449, 6.85], [6.106, 8.948, 6.807], [3.382, 2.592, 4.397], [0.63, 10.899, 4.102], [7.045, 7.087, 3.56], [7.799, 10.796, 7.616], [8.75, 2.174, 9.111], [4.968, 9.841, 9.284], [4.843, 9.232, 1.01], [2.432, 6.636, 6.328], [4.04, 7.67, 2.706], [9.956, 9.033, 3.382], [3.512, 7.215, 10.892], [2.324, 4.966, 8.343]], "Ta": [[6.192, 9.956, 10.718], [9.194, 1.195, 10.874], [5.291, 3.874, 8.326], [6.583, 0.645, 3.852], [5.141, 5.307, 0.493], [4.457, 9.33, 7.433], [8.833, 3.288, 4.657], [7.952, 8.699, 7.662], [7.686, 1.683, 7.658], [9.754, 10.049, 4.931], [0.915, 0.917, 8.217], [5.891, 8.175, 2.51], [2.795, 8.676, 1.127], [0.406, 8.918, 9.327], [0.533, 4.556, 7.935], [1.694, 10.342, 5.681]], "Ti": [[3.014, 6.588, 9.25], [3.483, 1.151, 3.032], [3.928, 1.595, 5.964], [3.341, 5.078, 6.157], [7.717, 3.144, 1.761], [8.678, 6.21, 3.439], [4.357, 1.16, 9.377], [8.941, 4.47, 9.79], [7.713, 5.078, 7.142], [0.188, 7.637, 2.688], [2.831, 5.999, 3.001], [0.8, 6.974, 5.625], [1.518, 3.297, 4.153], [8.548, 7.782, 0.233], [0.986, 0.173, 2.249]]}}, "structure_relaxed_by_dft": {"cubic_cell_side_angstrom": 10.917, "positions_angstrom": {"O": [[9.333, 6.986, 1.893], [3.264, 0.1, 4.466], [6.073, 9.76, 3.552], [4.21, 2.942, 9.68], [10.804, 4.626, 9.678], [3.739, 4.969, 1.661], [2.411, 1.093, 9.251], [10.542, 0.653, 1.159], [10.817, 6.023, 6.881], [3.805, 7.715, 8.268], [5.347, 0.73, 10.864], [8.45, 0.329, 4.22], [8.77, 2.161, 6.132], [8.402, 5.0, 5.291], [7.945, 1.373, 1.539], [8.612, 8.884, 5.838], [1.601, 7.042, 1.506], [1.591, 4.119, 5.861], [5.965, 1.865, 8.479], [4.956, 5.337, 7.073], [7.652, 6.833, 7.434], [8.978, 3.219, 0.35], [2.085, 1.131, 6.45], [1.908, 9.334, 10.583], [8.624, 6.113, 10.397], [1.513, 4.637, 3.074], [4.24, 0.338, 7.434], [7.013, 4.511, 9.03], [8.632, 4.45, 2.792], [1.47, 9.857, 7.899], [3.99, 3.085, 6.929], [1.185, 7.239, 9.159], [5.79, 1.094, 5.437], [1.244, 9.202, 2.281], [3.189, 9.139, 5.992], [7.343, 8.561, 9.622], [1.635, 7.155, 3.906], [5.268, 1.35, 2.633], [7.9, 10.875, 10.406], [2.859, 10.786, 1.749], [10.723, 0.105, 6.419], [10.267, 6.561, 4.196], [0.335, 2.656, 7.811], [3.78, 5.377, 4.43], [6.15, 6.713, 1.091], [4.601, 5.367, 9.568], [7.293, 8.943, 1.258], [7.315, 2.599, 3.648], [10.562, 2.911, 4.18], [9.223, 4.436, 7.831], [10.6, 0.236, 9.503], [10.073, 8.63, 10.838], [0.461, 8.767, 5.646], [9.753, 8.664, 8.24], [6.249, 3.901, 0.901], [1.727, 1.872, 2.673], [6.728, 3.442, 6.83], [6.072, 8.88, 6.821], [3.367, 2.586, 4.397], [0.634, 10.904, 4.105], [7.038, 7.082, 3.595], [7.767, 10.764, 7.612], [8.762, 2.147, 9.097], [4.957, 9.821, 9.266], [4.829, 9.198, 1.011], [2.418, 6.633, 6.303], [4.027, 7.652, 2.72], [9.946, 9.035, 3.368], [3.546, 7.122, 0.005], [2.333, 4.953, 8.319]], "Ta": [[6.184, 9.93, 10.703], [9.164, 1.196, 10.866], [5.285, 3.868, 8.325], [6.575, 0.664, 3.83], [5.07, 5.341, 0.49], [4.418, 9.293, 7.428], [8.82, 3.27, 4.631], [7.93, 8.689, 7.633], [7.675, 1.682, 7.641], [9.751, 10.054, 4.918], [0.902, 0.903, 8.175], [5.887, 8.152, 2.52], [2.81, 8.667, 1.14], [0.406, 8.912, 9.306], [0.531, 4.553, 7.889], [1.718, 10.316, 5.664]], "Ti": [[2.969, 6.556, 9.268], [3.48, 1.167, 3.007], [3.942, 1.592, 5.956], [3.342, 5.086, 6.173], [7.661, 3.164, 1.747], [8.663, 6.202, 3.437], [4.342, 1.155, 9.37], [8.959, 4.469, 9.766], [7.707, 5.061, 7.116], [0.187, 7.632, 2.657], [2.827, 5.98, 3.014], [0.78, 6.971, 5.598], [1.51, 3.285, 4.159], [8.537, 7.785, 0.217], [0.983, 0.181, 2.25]]}}, "run_times": ["melt and quench on the learned potential PET-MAD-S 1.6 (with VASP's single points, to correct its pressure), 6 runs (98 to 101 atoms): 5,192 to 10,339 s each on 4 vCPUs (AMD EPYC).", "r²SCAN+rVV10 relaxation in VASP, 6 runs (98 to 101 atoms): 1,023 to 1,956 s each on 16 vCPUs (AMD EPYC).", "r²SCAN response to a field in VASP, 4 runs (98 to 101 atoms): 1,906 to 3,071 s each on 16 vCPUs (AMD EPYC).", "r²SCAN+rVV10 force constants in VASP, 4 runs (98 to 101 atoms): 515 to 1,250 s each on 16 vCPUs (AMD EPYC).", "r²SCAN+rVV10 elastic constants in VASP, 6 runs (98 to 101 atoms): 950 to 1,546 s each on 16 vCPUs (AMD EPYC).", "HSE06 levels in VASP, 4 runs (98 to 101 atoms): 193 to 341 s each on 16 vCPUs (AMD EPYC, Intel Xeon).", "r²SCAN optical spectrum in VASP, 4 runs (98 to 101 atoms): 509 to 967 s each on 16 vCPUs (AMD EPYC, Intel Xeon).", "r²SCAN response to a field in VASP (again, by damped steps, as the Born charges had missed their sum rule) (98 atoms): 3,509 s on 16 vCPUs (AMD EPYC)."]}